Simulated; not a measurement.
{"molecule": "Co(OMe)2", "what": "How dimethoxocobalt ionises, takes up an electron and breaks into ions, in the gas", "formula": "C2H6CoO2", "ligands": {"OMe": "methoxo"}, "about": "Each species is calculated as one molecule in vacuum, in its lowest form found. Molecules are chosen to fill series, and some have never been made.", "series": ["The ions of M(OMe)2, in the gas", "The ions of CoX2, in the gas", "Ions by the loss of OMe from M(OMe)2, in the gas", "Ions by the loss of X from CoX2, in the gas"], "method": {"program": "PySCF 2.15.1, with density fitting. Our own code converges most of its orbitals, by direct minimisation, moves the atoms, and does some of its sums in a faster order.", "structures": "Relaxed in ωB97X-D3(BJ) and def2-TZVP (def2-SVP on C and H past 12 atoms), with core potentials beyond Kr, and with diffuse s and p functions for an anion. Differences of its forces gave the harmonic vibrations. Hirshfeld's charges and spins rest on spherical, spin-restricted Hartree–Fock atoms in their ground configurations, with fractional fillings.", "search": "A neutral's shapes, conformers and spins were searched with the learned potential OrbMol-v2, and then with DFT. Each ion was relaxed in its likely spins, first in def2-SVP, from the neutral's structure, from forms that the potential proposed and, with up to 8 atoms, from stretched and bent ones. It's the lowest form that any start reached, even if its bonds changed. Other isomers weren't searched for, and may lie lower.", "energies": "Differences of single points on those structures, with all electrons and scalar relativity (X2C), in x2c-TZVPPall with diffuse s, p and d functions (on H, x2c-TZVPall with a diffuse s). Each electronic state is the lowest found in ωB97X-D3(BJ), and the other methods start from it. Open shells are unrestricted, and so is a singlet where that was found to lower it. The main method is ωB97M-V, whose VV10 term is added after convergence, and B2GP-PLYP is a double hybrid. Each species has the spin that is lowest in ωB97M-V, unless all three other functionals put another lower. PBE0, and r²SCAN more so, tend to spread a hole or an extra electron too widely, which makes such ions too stable. An anion counts only if it holds its electron, in ωB97M-V and at its own structure, since the energy of one that doesn't depends on the basis.", "CCSD(T)": "On BHandHLYP's determinant of the same state, in x2c-QZVPPall with diffuse s to f functions (on H, x2c-TZVPPall with diffuse s and p). The empty orbitals are cut to the natural ones with fillings over about 10⁻⁴, and MP2 adds the rest. The valence is correlated, with the outer core of groups 1 to 12 and the filled d shell of groups 13 and 14. It isn't extrapolated to a complete basis.", "shared_terms": "Every method's value includes the same spin–orbit shift, from two-component X2C with Boettger's screening, in a split-valence basis, with 30% exact and 70% non-collinear Slater exchange, whose spin part is scaled where a transition metal's spin would otherwise change. In tests that scaling itself lowered a state by up to 0.14 eV (2% of an ionisation energy), and which states had it isn't recorded. The shift can also miss much of a degenerate level's lowering, which matters most in small radicals of heavy metals. Adiabatic values and thresholds are for 0 K, with the same unscaled zero-point energies. Vertical ones have none. An affinity is positive where the anion lies below the neutral.", "neutrals_whose_search_was_refined_in_PBE0-D3(BJ)_in_dft": ["OCH3"]}, "checks_against_measurements": ["On 24 measured vertical ionisation energies of transition metals' compounds (d⁰ and d¹⁰ halides and oxides, metallocenes and two carbonyls), ωB97M-V is off by a mean of 0.22 eV (2.3%), which passes the limit of 5% that was set beforehand, as do its trends. It had no case like this one, so this counts as unchecked.", "On 23 measured adiabatic ionisation energies of transition metals' compounds (small oxides, carbonyls, Cp compounds and three monofluorides), ωB97M-V is off by a mean of 0.22 eV (2.9%), which passes the limit of 5% that was set beforehand, as do its trends. It had no case like this one, so this counts as unchecked.", "On 36 measured adiabatic electron affinities of transition metals' compounds (mostly oxides and carbonyls, with only two halides), ωB97M-V is off by a mean of 0.20 eV (9.8%), which passes the limit of 12% that was set beforehand, as do its trends. It had no case like this one, so this counts as unchecked.", "On 14 measured vertical detachment energies (two thirds of them of metal halides' closed-shell anions), ωB97M-V is off by a mean of 0.13 eV (2.7%), but that is too few to judge. It gave no value for 1 more. Its mean signed error is -2.0%, and its largest is 0.22 eV. Its differences between related molecules are 17% off, and 5 of the 5 that are clearly not zero have the right sign. The other methods' mean errors are PBE0-D3(BJ) 11.1% on 14, r²SCAN-D4 15.0% on 14, B2GP-PLYP-D3(BJ) 5.4% on 14, CCSD(T) 1.2% on 14.", "On 16 measured thresholds of dissociative ionisation (of halomethanes, three hydrides and three carbonyls), ωB97M-V is off by a mean of 0.25 eV (2.1%), which passes the limit of 3% that was set beforehand, as do its trends. It had no case like this one, so this counts as unchecked.", "Vertical affinities and the other thresholds have no check of their own."], "check_of_the_search": "120 of these molecules, of up to 25 atoms, were drawn at random and calculated again from other starts, with twice the search. Of 63 main-group ones, 59 kept their ionisation energies and adiabatic affinity within 0.05 eV (about 0.5% of an ionisation energy), and in 1 a value changed by over 0.2 eV or only one search found the ion. Of 57 with a transition metal, 54 kept their ionisation energies and adiabatic affinity within 0.05 eV (about 0.5% of an ionisation energy), and in none a value changed by over 0.2 eV or only one search found the ion.", "check_in_a_second_code": "Psi4 1.11 repeated ωB97M-V's single points for 56 small molecules drawn at random, from its own first guess and with no search for the electronic state. Of 99 adiabatic ionisation energies and affinities, 88 agree within 0.02 eV (about 0.2% of an ionisation energy, or 1% of an affinity), and 9 differ by over 0.1 eV. In 8 of those Psi4's total energies are the higher, as they would be if it stopped in a higher state. The median difference is 0.3 meV. ", "doubts": ["Some of these results are doubtful; see the notes after them."], "ionisation": {"vertical_ionisation_energy": {"eV": {"ωB97M-V": 8.96, "PBE0-D3(BJ)": 8.51, "r²SCAN-D4": 8.17, "B2GP-PLYP-D3(BJ)": 8.87, "CCSD(T)": 8.9}, "agreement": "They agree on its sign, and span 0.79 eV (9% of ωB97M-V's).", "of_which_eV": {"spin–orbit": 0.0}}, "adiabatic_ionisation_energy": {"eV": {"ωB97M-V": 8.69, "PBE0-D3(BJ)": 8.29, "r²SCAN-D4": 7.97, "B2GP-PLYP-D3(BJ)": 8.45, "CCSD(T)": 8.53}, "agreement": "They agree on its sign, and span 0.72 eV (8% of ωB97M-V's).", "of_which_eV": {"zero-point": 0.0, "spin–orbit": 0.0}}, "the_ion's_relaxation_from_the_neutral's_structure_in_ωB97M-V_eV": -0.28, "the_orbital_that_is_emptied_in_ωB97M-V": {"percent_on": {"Co 3d": 72, "Co 4s": 25}, "rms_radius_Å": 1.1, "without_that_electron_it_is_a": "quintet"}}, "attachment": {"vertical_electron_affinity": {"eV": {"ωB97M-V": 0.84, "PBE0-D3(BJ)": 0.82, "r²SCAN-D4": 0.88, "B2GP-PLYP-D3(BJ)": 0.62, "CCSD(T)": 0.92}, "agreement": "They agree on its sign, and span 0.30 eV (36% of ωB97M-V's).", "of_which_eV": {"spin–orbit": -0.01}}, "adiabatic_electron_affinity": {"eV": {"ωB97M-V": 1.22, "PBE0-D3(BJ)": 1.16, "r²SCAN-D4": 1.2, "B2GP-PLYP-D3(BJ)": 1.02, "CCSD(T)": 1.18}, "agreement": "They agree on its sign, and span 0.20 eV (16% of ωB97M-V's).", "of_which_eV": {"zero-point": 0.06, "spin–orbit": 0.0}}, "anion's_vertical_detachment_energy": {"eV": {"ωB97M-V": 1.64, "PBE0-D3(BJ)": 1.5, "r²SCAN-D4": 1.61, "B2GP-PLYP-D3(BJ)": 1.41, "CCSD(T)": 1.67}, "agreement": "They agree on its sign, and span 0.26 eV (16% of ωB97M-V's).", "of_which_eV": {"spin–orbit": 0.0}}, "the_ion's_relaxation_from_the_neutral's_structure_in_ωB97M-V_eV": -0.32, "the_extra_electron's_orbital_in_the_relaxed_anion_in_ωB97M-V": {"percent_on": {"Co 3d": 51, "Co 4s": 43}, "rms_radius_Å": 1.5, "without_that_electron_it_is_a": "quartet"}}, "breaking": {"a_threshold_is": "The least energy that an electron has to bring, for two parts at rest in their lowest forms. An ion can appear later than that, since no barrier or rate of breaking is calculated, and attachment happens only at the molecule's resonances, which aren't calculated either. A negative threshold means that the step gives out energy. To break a bond into neutrals or an ion pair, an electron usually has to excite the molecule first, which can take several eV more than the energy given. Only the breaks that are listed were calculated, and another, such as one within a ligand or the loss of H2 or HX, may need less.", "breaks": [{"parts": [{"species": "Co(OMe)", "name": "methoxocobalt", "spins": {"Co(OMe)": "triplet", "Co(OMe)⁺": "quartet", "Co(OMe)⁻": "quartet"}, "in_ωB97M-V_eV": {"adiabatic ionisation energy": 7.67, "adiabatic electron affinity": 1.15}}, {"species": "OCH3", "name": "methoxy radical", "spins": {"OCH3": "doublet", "OCH3⁺": "singlet", "OCH3⁻": "singlet"}, "in_ωB97M-V_eV": {"adiabatic ionisation energy, to OCH3⁺ (rearranged)": 7.17, "adiabatic electron affinity": 1.46}, "notes": ["OCH3⁺ has 1 stretched or broken C–H bond (1.89 Å) and 1 new O–H contact at a bonding distance (0.98 Å).", "In the search's def2-SVP, the lowest form with the neutral's bonds is a triplet 3.5 eV higher, which may not be a minimum."]}], "thresholds": [{"bond dissociation energy at 0 K": "Co(OMe)2 → Co(OMe) + OCH3", "eV": {"ωB97M-V": 3.78, "PBE0-D3(BJ)": 3.75, "r²SCAN-D4": 3.85, "B2GP-PLYP-D3(BJ)": 4.07, "CCSD(T)": 4.15}, "agreement": "They agree on its sign, and span 0.40 eV (11% of ωB97M-V's).", "of_which_eV": {"zero-point": -0.14, "spin–orbit": -0.08}}, {"dissociative ionisation": "e⁻ + Co(OMe)2 → Co(OMe)⁺ + OCH3 + 2 e⁻", "eV": {"ωB97M-V": 11.46, "PBE0-D3(BJ)": 11.29, "r²SCAN-D4": 11.42, "B2GP-PLYP-D3(BJ)": 11.56, "CCSD(T)": 11.74}, "agreement": "They agree on its sign, and span 0.45 eV (4% of ωB97M-V's).", "of_which_eV": {"zero-point": -0.13, "spin–orbit": 0.0}, "dissociation_energy_of_Co(OMe)2⁺_into_these_in_ωB97M-V_eV": 2.77}, {"dissociative ionisation": "e⁻ + Co(OMe)2 → Co(OMe) + OCH3⁺ (rearranged) + 2 e⁻", "eV": {"ωB97M-V": 10.96, "PBE0-D3(BJ)": 11.11, "r²SCAN-D4": 11.29, "B2GP-PLYP-D3(BJ)": 11.24, "CCSD(T)": 11.29}, "agreement": "They agree on its sign, and span 0.33 eV (3% of ωB97M-V's).", "of_which_eV": {"zero-point": -0.03, "spin–orbit": -0.08}, "dissociation_energy_of_Co(OMe)2⁺_into_these_in_ωB97M-V_eV": 2.27}, {"dissociative attachment": "e⁻ + Co(OMe)2 → Co(OMe)⁻ + OCH3", "eV": {"ωB97M-V": 2.63, "PBE0-D3(BJ)": 2.54, "r²SCAN-D4": 2.63, "B2GP-PLYP-D3(BJ)": 2.78, "CCSD(T)": 2.85}, "agreement": "They agree on its sign, and span 0.31 eV (12% of ωB97M-V's).", "of_which_eV": {"zero-point": -0.17, "spin–orbit": 0.0}, "dissociation_energy_of_Co(OMe)2⁻_into_these_in_ωB97M-V_eV": 3.85}, {"dissociative attachment": "e⁻ + Co(OMe)2 → Co(OMe) + OCH3⁻", "eV": {"ωB97M-V": 2.32, "PBE0-D3(BJ)": 2.37, "r²SCAN-D4": 2.46, "B2GP-PLYP-D3(BJ)": 2.57, "CCSD(T)": 2.61}, "agreement": "They agree on its sign, and span 0.29 eV (13% of ωB97M-V's).", "of_which_eV": {"zero-point": -0.17, "spin–orbit": -0.08}, "dissociation_energy_of_Co(OMe)2⁻_into_these_in_ωB97M-V_eV": 3.54}, {"ion pair": "e⁻ + Co(OMe)2 → Co(OMe)⁻ + OCH3⁺ (rearranged) + e⁻", "eV": {"ωB97M-V": 9.81, "PBE0-D3(BJ)": 9.91, "r²SCAN-D4": 10.07, "B2GP-PLYP-D3(BJ)": 9.95, "CCSD(T)": 9.99}, "agreement": "They agree on its sign, and span 0.26 eV (3% of ωB97M-V's).", "of_which_eV": {"zero-point": -0.06, "spin–orbit": 0.0}}]}], "notes": ["In ωB97M-V the lowest dissociative ionisation here is e⁻ + Co(OMe)2 → Co(OMe) + OCH3⁺ (rearranged) + 2 e⁻, at 10.96 eV. It's the lowest in the other methods too.", "Of the thresholds given, the lowest whose ion keeps its own bonds is e⁻ + Co(OMe)2 → Co(OMe)⁺ + OCH3 + 2 e⁻, at 11.46 eV.", "In ωB97M-V the lowest dissociative attachment here is e⁻ + Co(OMe)2 → Co(OMe) + OCH3⁻, at 2.32 eV. It's the lowest in the other methods too."]}, "structures": [{"species": "Co(OMe)2", "spin": "quartet", "⟨S²⟩_in_ωB97M-V": 3.77, "spins_relaxed": ["doublet", "quartet"], "starts_relaxed": {"by the learned potential": 66, "by DFT": 4}, "in_ωB97X-D3(BJ)": {"parts": [{"part": "Co", "count": 1, "Hirshfeld_charge_e": 0.49, "Hirshfeld_spin": 2.58}, {"part": "OMe", "count": 2, "distances_Å": {"Co–O": 1.733}, "Hirshfeld_charge_e": -0.25, "Hirshfeld_spin": 0.21}], "angles_degrees": {"O–Co–O": [180]}, "zero_point_energy_eV": 2.249, "atoms_Å": "Co 0.000 0.000 0.000; C 1.547 -2.554 0.438; O 1.214 -1.224 0.182; H 1.802 -2.690 1.496; H 0.719 -3.232 0.195; H 2.417 -2.847 -0.162; C -1.548 2.558 -0.420; O -1.212 1.225 -0.181; H -2.078 2.978 0.443; H -0.658 3.172 -0.608; H -2.207 2.633 -1.294"}}, {"species": "Co(OMe)2⁺", "spin": "quintet", "⟨S²⟩_in_ωB97M-V": 6.02, "spins_relaxed": ["singlet", "triplet", "quintet", "septet"], "starts_relaxed": {"by the learned potential": 64, "by DFT": 6}, "in_ωB97X-D3(BJ)": {"parts": [{"part": "Co", "count": 1, "Hirshfeld_charge_e": 0.86, "Hirshfeld_spin": 2.93}, {"part": "OMe", "count": 2, "distances_Å": {"Co–O": 1.679}, "Hirshfeld_charge_e": 0.07, "Hirshfeld_spin": 0.53}], "angles_degrees": {"O–Co–O": [169]}, "zero_point_energy_eV": 2.252, "atoms_Å": "Co 0.000 0.000 0.000; C 1.583 -2.607 0.357; O 0.822 -1.411 0.388; H 1.827 -2.875 1.387; H 0.986 -3.395 -0.105; H 2.499 -2.432 -0.212; C -1.546 2.602 -0.515; O -0.868 1.434 -0.084; H -1.978 3.082 0.364; H -0.828 3.272 -0.994; H -2.334 2.318 -1.214"}}, {"species": "Co(OMe)2⁻", "spin": "triplet", "⟨S²⟩_in_ωB97M-V": 2.06, "spins_relaxed": ["singlet", "triplet", "quintet"], "starts_relaxed": {"by the learned potential": 44, "by DFT": 7}, "in_ωB97X-D3(BJ)": {"parts": [{"part": "Co", "count": 1, "Hirshfeld_charge_e": -0.01, "Hirshfeld_spin": 1.92}, {"part": "OMe", "count": 2, "distances_Å": {"Co–O": 1.842}, "Hirshfeld_charge_e": -0.49, "Hirshfeld_spin": 0.04}], "angles_degrees": {"O–Co–O": [174]}, "zero_point_energy_eV": 2.187, "atoms_Å": "Co 0.000 0.000 0.000; C 2.610 -0.541 1.096; O 1.605 -0.878 0.213; H 3.006 0.482 0.944; H 2.300 -0.594 2.158; H 3.474 -1.228 0.990; C -2.648 1.033 0.482; O -1.599 0.827 -0.389; H -3.065 0.096 0.901; H -2.383 1.665 1.352; H -3.489 1.546 -0.029"}}], "notes_on_the_results": {"doubts": ["ωB97M-V is 0.37 eV from CCSD(T) for Co(OMe)2 → Co(OMe) + OCH3, so the main value is unsure.", "In the reference determinant of CCSD(T), Co(OMe)2⁻ is a mixture of spins (⟨S²⟩ is 2.28, against 2.00 for a pure triplet), which makes CCSD(T) and B2GP-PLYP-D3(BJ) less sure.", "The methods disagree on the spin of Co(OMe): the quintet is lower in B2GP-PLYP-D3(BJ), by up to 0.05 eV. The relaxed Co(OMe) is taken as the triplet in every method.", "In ωB97M-V, Co(OMe) is a mixture of spins (⟨S²⟩ is 2.33, against 2.00 for a pure triplet), and no energy is corrected for that.", "In CCSD(T), Co(OMe)2⁺ at the neutral's structure slid away from the electronic state that it started in.", "In the reference determinant of CCSD(T), Co(OMe)2⁻ at the neutral's structure is a mixture of spins (⟨S²⟩ is 2.27, against 2.00 for a pure triplet), which makes CCSD(T) and B2GP-PLYP-D3(BJ) less sure.", "In B2GP-PLYP-D3(BJ), Co(OMe)2⁻ at the neutral's structure slid away from the electronic state that it started in.", "In r²SCAN-D4, Co(OMe)2 at the anion's structure slid away from the electronic state that it started in."]}, "run_times": ["search over shapes, conformers and spins, with the learned potential OrbMol-v2, 2 runs (6 to 11 atoms): 31 to 62 s each on 4 vCPUs (AMD EPYC).", "ωB97X-D3(BJ) relaxations of a neutral species, with its vibrations, and its single points in four functionals and with spin–orbit coupling, and its ions at that structure, its Hartree–Fock orbitals and its dipole in small fields, in PySCF, 3 runs (5 to 11 atoms): 64 to 3,557 s each on 4 vCPUs (AMD EPYC).", "CCSD(T) in a quadruple-zeta basis, in PySCF, 6 runs (11 atoms): 1,467 to 2,780 s each on 16 vCPUs (AMD EPYC).", "search over the ions' shapes, conformers and spins, with the learned potential OrbMol-v2, 3 runs (5 to 11 atoms): 34 to 60 s each on 4 vCPUs (AMD EPYC).", "ωB97X-D3(BJ) relaxations of a cation, with its vibrations, and its single points in four functionals and with spin–orbit coupling, in PySCF, 3 runs (5 to 11 atoms): 71 to 1,485 s each on 4 vCPUs (AMD EPYC).", "ωB97X-D3(BJ) relaxations of an anion, with its vibrations, and its single points in four functionals and with spin–orbit coupling, in PySCF, 3 runs (5 to 11 atoms): 70 to 4,769 s each on 4 vCPUs (AMD EPYC).", "CCSD(T) in a quadruple-zeta basis, in PySCF, 6 runs (6 atoms): 276 to 457 s each on 8 vCPUs (AMD EPYC).", "CCSD(T) in a quadruple-zeta basis, in PySCF, 3 runs (5 atoms): 11 to 30 s each on 4 vCPUs (AMD EPYC)."]}